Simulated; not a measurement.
{"formula": "LaCrF6", "space_group": "Fm-3m", "property": "band gap and magnetic moments under pressure", "method": {"name": "r²SCAN+U (U = 1 eV on Cr), from cells of slightly less and more volume with the shape and atoms relaxed, at 0 K", "program": "dft", "known_error": "In our tests of r²SCAN on nine mostly stiff crystals without moments, the gap's dE/d ln V was on average 1.0 eV from the measured one and its dE/dP 7 meV per GPa, though a soft crystal's error per GPa can be many times that, and those tests say nothing of a magnet's slopes."}, "notes": ["The remaining notes are on the crystal's structure and ground state.", "In our tests on five chlorides and bromides, the gap in r²SCAN with a U was up to 1.5 eV too narrow. We have tested no fluoride, whose gap may be several eV too narrow.", "r²SCAN+U can choose the wrong magnetic order, or give one to a crystal that really has none."], "caution": "Some of these results are doubtful; see the notes after them.", "structure": {"cell": {"a": 8.477}, "sites": [["La", "4a", 0, 0, 0], ["Cr", "4b", 0.5, 0.5, 0.5], ["F", "24e", 0.2747, 0, 0]], "relaxed_in": "r²SCAN+U (U = 1 eV on Cr)", "starting_structure": "a calculated one from the Alexandria database"}, "values": {"gap_slope_with_pressure_meV_per_GPa": 31.9, "gap_slope_with_log_volume_eV": -2.66, "least_direct_gap_slope_with_log_volume_eV": -2.67, "log_moment_slope_with_log_volume": 0.06, "hydrostatic_bulk_modulus_GPa": 83.4}, "ground_state": {"method": "r²SCAN+U", "program": "dft", "energy_above_hull_meV_per_atom": 85, "band_gap_eV": 4.2, "magnetic_order": "antiferromagnetic"}, "notes_on_the_results": {"notes": ["With 2% less and more volume (steps of 0.02 in ln V), and the shape and atoms relaxed, in the same magnetic order, the pressure changes by +1.74 and −1.59 GPa, which is a bulk modulus of 83.4 GPa.", "The r²SCAN+U gap changes by +53 meV when squeezed and by −53 meV when stretched, so dE/d ln V is −2.66 eV and dE/dP is 31.9 meV per GPa.", "The gap stays direct, so the least direct gap has nearly the same slope.", "The integral of the spin density's size, which is 0.39 μB per atom, changes by −0.11% when squeezed and by +0.11% when stretched, so d ln m/d ln V is 0.06.", "Its elastic constants didn't settle whether the structure is mechanically stable, and these results are for it with its symmetry kept."]}, "run_times": {"this_property": ["r²SCAN+U relaxation in a fixed cell, 5 runs (16 atoms, 196 k-points, spin-polarised): from 11 s (1 step) to 20 s (3 steps) on 16 vCPUs (AMD EPYC), summing to 72 s.", "r²SCAN+U single point with band energies, 3 runs (16 atoms, 196 k-points, bands at 21 k-points, spin-polarised): 10 to 13 s each on 16 vCPUs (AMD EPYC), summing to 33 s.", "Together these used 28 vCPU-minutes."]}}